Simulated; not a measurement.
{"formula": "Co3Zn2Ge", "space_group": "C2/m", "property": "electron–phonon coupling and superconductivity", "method": {"name": "An attempt at harmonic phonons and their coupling to the electrons by linear response in r²SCAN, without spin–orbit coupling, and then at the isotropic Eliashberg equations, with an assumed μ* of 0.13, the conventional value (arXiv:cond-mat/9604124), which we take at the phonons' root mean square energy", "program": "dft", "known_error": "In our tests on 39 superconductors it gave 0.3 to 5.5 times the measured transition temperature, and typically 1.3 times, on 20 its λ was typically 1.5 times the value inferred from experiment, and a few metals that hardly superconduct, or don't, got transitions of up to 12 K."}, "notes": ["The remaining notes are on the crystal's structure and ground state.", "r²SCAN puts the magnetic metals Cr, Fe and Co too low in energy beside many of their compounds, so one that has been made can seem unstable, most of all where that element is among its competing phases.", "r²SCAN can give a metal moments that are too large, or that the real one lacks, and can choose the wrong order."], "caution": "Some of these results are doubtful; see the notes after them.", "structure": {"cell": {"a": 7.094, "b": 3.965, "c": 4.963, "beta": 92.5}, "sites": [["Co", "2a", 0, 0, 0], ["Co", "4i", 0.3336, 0, 0.6515], ["Zn", "4i", 0.333, 0, 0.1492], ["Ge", "2c", 0, 0, 0.5]], "relaxed_in": "r²SCAN", "starting_structure": "a calculated one from the Alexandria database"}, "values": {"electron_phonon_coupling_lambda": null, "superconducting_temperature_K": null}, "ground_state": {"method": "r²SCAN", "program": "dft", "energy_above_hull_meV_per_atom": 56, "magnetic_order": "antiferromagnetic"}, "notes_on_the_results": {"notes": ["No value is given. The ground state has moments, which a run in PBEsol didn't keep, and this calculation is of the crystal without them.", "The run's numbers follow all the same. They may be far off.", "The DFT code relaxed the crystal again in r²SCAN, where its volume is 2.2% smaller, its cell's proportions change by 5% and its space group becomes P-3m1. Linear response gave its harmonic phonons and their coupling to the electrons, on a mesh that stands for a supercell 12 Å wide. The electrons' smearing of 0.4 eV, with which the phonons were calculated, can hide a weak charge-density wave. For the sums over the Fermi surface, the phonons and their coupling were interpolated onto a much denser mesh.", "Coupling: λ = 0.07, with 0.36 states per eV per atom at r²SCAN's Fermi level. The phonons that couple have a logarithmic mean of 20.2 meV and a root mean square of 23.6 meV, so λ⟨ω²⟩ = 41 meV². That product goes inversely as the mass of the atoms that move, so it weighs light atoms most, and compares the strength of scattering only between crystals of like masses. The highest phonon is 37.9 meV.", "Phonons under 22.3 meV give half of λ. By wavevector, the 37% of the zone that couples most strongly gives half. The three lowest of the 18 branches give 30%. By the atoms that move, Co gives 0.04, Zn gives 0.02 and Ge gives 0.01.", "Transition: the isotropic Eliashberg equations give none down to 0.1 K with an assumed repulsion of μ* = 0.13, or even 0.10.", "The coupling makes the electrons 1 + λ = 1.07 times as heavy, and with that their heat capacity over the temperature is γ = 5.54 mJ/(mol K²) per formula unit. The bands alone give a plasma energy of E = 4.0 eV and a Fermi speed of v = 0.44 × 10⁶ m/s, in the mean over directions. With no isotropic transition, no gap, penetration depth or coherence length is given.", "With an eighth of the points on the mesh for the Fermi surface, λ comes out within 1%. The full mesh's density of states is within 3% of the converged one. The phonons' own mesh wasn't refined. At q = (0.5, 0, 0) and q = (0.5, 0, 0.5) in the reciprocal axes of the cell that it relaxes to, in another space group, where a distortion would double the primitive cell, the phonons are merely interpolated, so an instability there could be missed.", "The remaining notes are on the crystal's structure and ground state.", "The crystal's relaxation began in space group P-3m1 with 6 atoms in the primitive cell, and didn't keep that symmetry."]}, "run_times": {"this_property": ["r²SCAN single point (6 atoms, 144 k-points): 8 s on 4 vCPUs (Intel Xeon).", "r²SCAN relaxation, 2 runs (6 atoms): 11 s (576 k-points, 6 steps) and 13 s (1,280 k-points, 3 steps) on 16 vCPUs (Intel Xeon).", "r²SCAN DFPT electron–phonon coupling with its ground state, Boltzmann resistivity and Eliashberg equations (6 atoms, 486 k-points, 18-point q-mesh, 9,216-point fine k- and q-mesh): 19 min on 60 vCPUs (Intel Xeon).", "Together these used 19 vCPU-hours."]}}